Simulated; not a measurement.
{"formula": "AgZnInSe3", "space_group": "Cm", "property": "point defect", "of": {"defect": "Sr on Ag's site"}, "method": {"name": "HSE06 supercell at one k-point, with the atoms held where r²SCAN+rVV10 left them after a search in PBEsol, and corrected for its size", "program": "VASP 6.6.1, with our DFT code for the band gap and the permittivities, and pydefect 0.10.1 for the correction", "known_error": "Twenty donors' levels were 0.13 eV from measured ones on average, but the eight deeper than 0.1 eV were 0.3 off and the worst 1.2."}, "notes": ["Charges from +1 to −1 were calculated, in a supercell of 48 atoms whose images lie 10.2 Å apart. There, at one mean-value k-point, away from Γ, VASP relaxed twelve defect structures with PBEsol, and then, with r²SCAN+rVV10, the best at each charge that the defect held. A relaxation stops, often at its first step in the second functional, once it is predicted to gain under 4 meV more in the first or 8 meV in the second, and that gain is counted. One that runs out of steps may have up to 50 meV left. The size correction (after Kumagai and Oba) uses a static permittivity of 9.7 to 10.5 by axis, from our DFT code's perturbation theory with r²SCAN. That functional gives this crystal a direct gap of only 0.42 eV, so the permittivity is a rough one, from a coarse k-mesh that avoids the points of high symmetry.", "Only the nearest neighbours are listed, so longer bonds may be left out.", "A shallow level's depth isn't the hybrid's own, since the model takes its mass and permittivity from the study in r²SCAN.", "The remaining notes are on the crystal's structure and ground state.", "r²SCAN+rVV10 puts Cu's and Ag's filled d levels too high, so such a compound's gap is typically 0.6 to 1.1 eV too narrow, and can close."], "caution": "Some of these results are doubtful; see the notes after them.", "structure": {"cell": {"a": 13.861, "b": 4.132, "c": 5.985, "beta": 115.6}, "sites": [["Ag", "2a", 0, 0, 0], ["Zn", "2a", 0.3405, 0, 0.3465], ["In", "2a", 0.6696, 0, 0.6629], ["Se", "2a", 0.1792, 0, 0.9424], ["Se", "2a", 0.496, 0, 0.2661], ["Se", "2a", 0.8344, 0, 0.5642]], "relaxed_in": "r²SCAN+rVV10", "starting_structure": "a calculated one, made by putting other elements into a structure from the Materials Project or the Crystallography Open Database and relaxing it with the learned potential PET-OMat"}, "values": {"host_band_gap_eV": 0.95, "stable_charges": [1, 0], "transition_levels": [{"charges": "+1/0", "above_valence_band_eV": 0.94, "below_conduction_band_eV": 0.01, "kind": "shallow donor"}]}, "ground_state": {"method": "r²SCAN+rVV10", "program": "our DFT code", "energy_above_hull_meV_per_atom": 18, "magnetic_order": "none"}, "notes_on_the_results": {"notes": ["VASP then ran HSE06 on two of the defect's structures and on the perfect cell, with the atoms held. Those are the states that were stable in r²SCAN or might become so, and the hybrid hasn't tested any other charge. The valence-band top is the perfect cell's highest level, moved by r²SCAN's step from its k-point to the true top, and the gap of 1.0 eV is HSE06's by our DFT code.", "As the Fermi level rises through the gap, the defect's charge goes from +1 to 0. (+1/0) is shallow: no deeper state of its electron was found, and a hydrogen-like model with a calculated band mass of 0.1 free-electron masses binds it by roughly 0.014 eV. No negative state was found to be stable in the gap.", "Counting from the valence-band top, the study from r²SCAN+rVV10's energies, in the same gap, has (+1/0) shallow, about 0.014 eV from the conduction-band bottom by a hydrogen-like model.", "At a charge of +1, it has 4 Se at 2.88 to 2.91 Å, where Ag had 4 Se at 2.62 to 2.65 Å.", "In HSE06 some of the charge is in a band at a charge of 0, so that state is left out.", "These further numbers aren't settled. A state at a charge of 0 isn't counted, since some of the charge is in a band. If it is counted, then by HSE06's own states, at +1 and 0, (+1/0) lies 1.06 eV inside the conduction band. The energy of so spread an electron depends on the cell. At its one k-point, the perfect crystal's lowest empty level lies 1.30 eV above the conduction-band bottom, and the electron gains up to 0.11 eV by exchange with itself."]}, "run_times": {"this_property": ["Our DFT code, r²SCAN single point, 2 runs (6 atoms): 14 s (64 k-points) and 22 s (243 k-points) on 4 vCPUs (AMD EPYC).", "Our DFT code, r²SCAN single point with band energies (6 atoms, 144 k-points, bands at 283 k-points): 15 s on 16 vCPUs (AMD EPYC).", "Our DFT code, r²SCAN single point with band energies, 2 runs (6 atoms): 9 s (135 k-points, bands at 4 k-points) and 14 s (144 k-points, bands at 10 k-points) on 4 vCPUs (AMD EPYC).", "Our DFT code, HSE06 single point with band energies (6 atoms, 135 k-points, bands at 1 k-point): 85 s on 16 vCPUs (AMD EPYC).", "Our DFT code, HSE06 single point (6 atoms, 135 k-points): 72 s on 16 vCPUs (AMD EPYC).", "Our DFT code, r²SCAN DFPT permittivity and Born charges with their ground state (6 atoms, 48 k-points): 2.8 min on 4 vCPUs (AMD EPYC).", "Our DFT code, r²SCAN DFPT Γ-point phonons with their ground state (6 atoms, 48 k-points): 4.2 min on 16 vCPUs (AMD EPYC).", "pydefect, finite-size charge corrections, 15 runs: 2 to 3 s each on 4 vCPUs, summing to 40 s.", "Its runs, timed or not, include those on the perfect crystal, and the semilocal search for the defect's structures."]}}